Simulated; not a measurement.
{"formula": "FePdPt6", "space_group": "P4/mmm", "property": "relaxed structure and formation energy", "method": {"name": "r²SCAN", "program": "our DFT code", "known_error": "On magnetic metals in our tests, it missed measured formation enthalpies by 0.08 eV per atom and volumes by 2% on average. Its competing phases and elements may have used any of our builds. Put on one zero, their energies agreed within 0.13 meV per atom in nine of ten, but about one magnetic run in fifty ended in another state."}, "notes": ["A learned potential took the relaxation's first steps, and DFT finished it. No distortion of lower symmetry was looked for, except any that an order of spins or orbitals brings, so the crystal may be unstable against one.", "The values with spin–orbit coupling rest on a further run, with no atom moved and the spins started along c. All the others leave it out. In our tests on six compounds, our DFT code and VASP differed by 0.01 eV per atom on average in the coupling's effect on the formation energy.", "The hull is built from a list of measured and predicted phases of these elements, in the same method. Most of those were relaxed by a learned potential and then loosely by DFT, which in a few left the potential's cell as it was.", "In our tests the cohesive energies of 22 transition metals missed by 0.4 eV per atom on average, and a compound carries its elements' errors in proportion.", "The states at the Fermi level are averaged over about 0.1 eV.", "A label such as Pt1 counts that element's sites, in the structure's order.", "The formation energy is relative to ferromagnetic bcc Fe, fcc Pd (ferromagnetic in r²SCAN, unlike the real metal; the moments lower that metal by about 10 meV per Pd atom) and fcc Pt.", "Our list of phases has no other structure of this formula, so none was compared.", "r²SCAN puts the magnetic metals Cr, Fe and Co too low in energy beside many of their compounds, so one that has been made can seem unstable, most of all where that element is among its competing phases. In our tests, the formation energies of CoSb, Co₂P, Zr₂Co, HfCo₂, FeGe, FeSi and Cr₃Si lay about 0.1 to 0.2 eV per atom above measured ones, but those of Pt's alloys with Cr or Fe (CrPt₃, FePt, FePt₃ and Fe₃Pt) lay about as far below.", "r²SCAN can give a metal moments that are too large, or that the real one lacks, and can choose the wrong order."], "values": {"formation_energy_eV_per_atom": -0.188, "energy_above_hull_meV_per_atom": 0, "cohesive_energy_eV_per_atom": 5.54, "band_gap_eV": 0.0, "states_at_fermi_level_per_eV_per_atom": 0.92, "unenhanced_sommerfeld_coefficient_mJ_per_K2_per_mol_of_atoms": 2.17, "density_g_per_cm3": 18.56, "volume_Å3_per_atom": 14.91, "magnetic_order": "ferromagnetic", "kind_of_order_is_decided_in_this_method": true, "net_moment_μB_per_formula_unit": 5.44, "formation_energy_with_spin_orbit_eV_per_atom": -0.174, "band_gap_with_spin_orbit_eV": 0.0, "states_at_fermi_level_with_spin_orbit_per_eV_per_atom": 0.94, "dimensions_of_bonding": 3, "is_polar": false, "nearest_neighbours_Å": {"Fe–Pt": 2.72, "Pt–Pt": 2.72, "Pd–Pt": 2.77}, "neighbours": {"Fe": "12 Pt (8 at 2.72 and 4 at 2.77 Å) [cuboctahedron]", "Pd": "12 Pt (4 at 2.77 and 8 at 2.81 Å) [cuboctahedron]", "Pt1": "8 Pt at 2.72 Å and 4 Fe at 2.77 Å [cuboctahedron]", "Pt2": "4 Pd at 2.77 Å and 8 Pt at 2.81 Å [cuboctahedron]", "Pt3": "2 Fe at 2.72 Å, 8 Pt (2 at 2.72, 4 at 2.77 and 2 at 2.81 Å) and 2 Pd at 2.81 Å [cuboctahedron]"}, "shortest_distances_of_other_pairs_Å": {"Fe–Pd": 3.89, "Fe–Fe": 3.91, "Pd–Pd": 3.91}, "lowest_mixture_of_other_formulas": [{"formula": "FePd2Pt5", "space_group": "I4/mmm", "share_of_atoms": 0.5, "formation_energy_eV_per_atom": -0.191, "structure_is_from": "Alexandria"}, {"formula": "FePt8", "space_group": "I4/mmm", "share_of_atoms": 0.375, "formation_energy_eV_per_atom": -0.168, "structure_is_from": "Alexandria"}, {"formula": "FePt5", "space_group": "Cmmm", "share_of_atoms": 0.125, "formation_energy_eV_per_atom": -0.225, "structure_is_from": "OQMD"}], "energy_above_that_mixture_meV_per_atom": -1}, "structure": {"cell": {"a": 3.914, "c": 7.786}, "sites": [["Fe", "1a", 0, 0, 0], ["Pd", "1b", 0, 0, 0.5], ["Pt", "1c", 0.5, 0.5, 0], ["Pt", "1d", 0.5, 0.5, 0.5], ["Pt", "4i", 0, 0.5, 0.2418]], "relaxed_in": "r²SCAN", "before_relaxation": {"source": "a calculated one from the Open Quantum Materials Database", "space_group": "P4/mmm", "cell": {"a": 3.935, "c": 7.871}, "sites": [["Fe", "1a", 0, 0, 0], ["Pd", "1b", 0, 0, 0.5], ["Pt", "1c", 0.5, 0.5, 0], ["Pt", "1d", 0.5, 0.5, 0.5], ["Pt", "4i", 0, 0.5, 0.2416]]}}, "notes_on_the_results": {"notes": ["The relaxed crystal is itself among the listed phases, one built by analogy with a form of FeNiPt₆."]}, "run_times": {"relaxation_and_ground_state": ["The learned potential PET-OMat, first guess at the structure, which DFT may not use (8 atoms): 11 s on 4 vCPUs (AMD EPYC).", "Our DFT code, r²SCAN single point, 12 runs: from 11 s (8 atoms, 294 k-points, light settings) to 36 s (16 atoms, 196 k-points, spin-polarised, light settings) on 4 vCPUs (AMD EPYC), summing to 4.3 min.", "Our DFT code, r²SCAN single point, 5 runs (spin-polarised): from 14 s (16 atoms, 150 k-points, light settings) to 61 s (32 atoms, 196 k-points) on 16 vCPUs (AMD EPYC), summing to 2.5 min.", "Our DFT code, r²SCAN relaxation, 5 runs (spin-polarised): from 12 s (8 atoms, 294 k-points, 4 steps) to 2.1 min (32 atoms, 196 k-points, 5 steps) on 16 vCPUs (AMD EPYC), summing to 3.6 min.", "Our DFT code, r²SCAN single point with band energies (8 atoms, 784 k-points, bands at 186 k-points, spin-polarised): 21 s on 16 vCPUs (AMD EPYC).", "Our DFT code, r²SCAN single point with density of states (8 atoms, 144 k-points, 1,152-point k-mesh for the density of states, spin-polarised): 21 s on 4 vCPUs (AMD EPYC).", "Our DFT code, r²SCAN+SOC single point with density of states (8 atoms, 144 k-points, 1,152-point k-mesh for the density of states): 22 s on 16 vCPUs (AMD EPYC).", "Together these used 2.1 vCPU-hours."]}}